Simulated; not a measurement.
{"film": "borosilicate glass with four B to 15 Si", "guest": "W", "charge": "0", "method": "Plane-wave PAW DFT in our DFT code, at Γ, in fixed periodic cells with one added atom of the guest. Many starts were proposed by a learned potential, and r²SCAN found every structure here, with a cutoff of 330 eV, coarse grids and a held total spin. Energies are single points at those structures, with a free spin and the program's search for lower electronic states, in r²SCAN, r²SCAN+rVV10 and PBEsol at 570 eV, and in HSE06 and DD-PBE0 at 510 eV. (The cutoffs are smooth, and the program's warnings quote their upper ends, 10% higher.) Another method may prefer another site, spin or path than r²SCAN's. DD-PBE0 is PBE0 with 1/ε∞ of exact exchange, here 0.47. A full shell with a wide gap was tested for a magnetic state only in r²SCAN. There is no spin–orbit coupling, and no thermal or zero-point term. A cell's highest filled and lowest empty Kohn–Sham levels are given where they lie at the guest, shifted for its images, which can put them outside the gap.", "cells": "The film is modelled by 5 periodic cells, with no surface, which were chosen from 12 for a low energy and a wide gap. Each was built from chosen groups, with no dangling bond, by Wooten, Winer and Weaire's bond switching on our own rough springs, at a chosen 2.12 g/cm³, so its chemistry is assumed, and a deposited film has more defects. The learned potential PET-MAD-S 1.6 then relaxed each, with or without a brief anneal, and kept whichever of 40 or more local disturbances lowered it, and r²SCAN+rVV10 relaxed it to zero stress. This record uses 2 of them.", "check_against_measurements": "This film and charge haven't been checked. In the method's main check, which it missed, singly charged ions' barriers in SiO₂ and As₂Se₃ were about a quarter too low. Six looser comparisons were from 56% too low to 31% too high, and four disputed or doubtful measurements were missed by factors of 2 to 9.", "known_errors": "Cells' barriers scatter by a median 21% of their mean. A missed chain leaves a barrier too high, and a missed site too low. Searched twice as hard from another seed, 11 barriers under 2.8 eV moved by a mean of 7% (37% at worst). Higher ones are usually too high: 11 moved by a mean of 12% (39% at worst), mostly downwards. The RPA, at r²SCAN's structures, differed from 113 full shells' barriers by a mean of 4%, and VASP's r²SCAN from 14 barriers by 1%. In cells four times as large, 9 barriers at charge +1 moved by a mean of 1.4%, and 3 other saddles weren't found again. Real films have rarer and deeper traps, and other defects, than a few small cells do.", "film_alone": {"atoms_in_a_cell": {"Si": 30, "B": 8, "O": 72}, "density_g_per_cm3": 2.11, "r²SCAN_permittivity_at_Γ_as_a_median_of_three_cells": {"static": 3.62, "optical": 2.11}, "gap_at_Γ_eV": {"r²SCAN": 6.36, "r²SCAN+rVV10": 6.22, "PBEsol": 5.68, "HSE06": 7.48, "DD-PBE0": 10.54}}, "definitions": "A cell's barrier is the highest top on the lowest chain of hops found that takes the guest from its lowest site to a site at least 10 Å away, and counts from the lowest site. The search, in r²SCAN, pulled the guest from the low sites in many directions, ran elastic bands between some of them, converged the saddles that mattered, and relaxed to both sides of each. The other methods were run only at the first site and r²SCAN's one or two highest tops, so they can miss their own highest. It's that atom's own barrier, with no field and no other defect. The charge is the whole cell's, and the barrier has no correction for its images. The film's strain energy is that of its atoms as they stand, with the guest taken away, over the untouched film. Its lasting change compares the last site with the first, each emptied and relaxed. Two of the film's atoms count as bonded up to 0.33 Å over their covalent radii's sum, unless both are Si, Ge, B or P and they share two or more N, O or C neighbours. A bond is listed as broken or made only if their distance also changes by over 0.5 Å, and a metal's contacts with metals, Si or Ge aren't listed.", "this_charge's_mean_energy_over_the_stablest_at_mid-gap_eV": {"r²SCAN": 0.0, "HSE06": 0.0}, "mean_barrier_eV": {"r²SCAN": 3.72, "r²SCAN+rVV10": 3.7, "PBEsol": 3.58, "HSE06": 3.71, "DD-PBE0": 3.84}, "methods_spread_percent_of_r²SCAN's": 7, "methods_agree_on_the_cells'_order": true, "rates": {"about": "log₁₀ of the rate a second of such a move, from each method's mean barrier, with an assumed prefactor of 10¹³ a second, no field, and the film and the charge unchanged. An error of 0.2 eV is 1.5 powers of ten at 400 °C.", "100 °C": {"r²SCAN": -37.2, "r²SCAN+rVV10": -37.0, "PBEsol": -35.4, "HSE06": -37.1, "DD-PBE0": -38.9, "r²SCAN's_slowest_and_fastest_cells": [-43.5, -31.1]}, "400 °C": {"r²SCAN": -14.9, "r²SCAN+rVV10": -14.7, "PBEsol": -13.8, "HSE06": -14.8, "DD-PBE0": -15.7, "r²SCAN's_slowest_and_fastest_cells": [-18.3, -11.4]}}, "by_cell": {"cell 1": {"search": "4 paths that a learned potential proposed, 232 pulls (65 of them drawing together atoms of the film that had lost a bond) and 24 bands met 213 sites and 20 converged saddles, in 19,753 force calls, of which the last 8,135 gained little or nothing.", "barrier_eV": {"r²SCAN": 3.26, "r²SCAN+rVV10": 3.29, "PBEsol": 3.01, "HSE06": 3.11, "DD-PBE0": 3.32}, "r²SCAN": {"lowest_site": {"film's_bonds_changed": {"broken": {"B–O": 3}, "made": {"B–O": 1}}, "neighbours_Å": "O 1.89, O 1.90, B 2.14, B 2.29", "guest's_Bader_charge_e": 1.6, "cell's_moment_μB": 2.0, "guest's_Hirshfeld_moment_μB": 1.53, "highest_filled_level": {"over_the_film's_valence_edge_eV": 3.27, "share_on_the_guest": 0.59}, "lowest_empty_level": {"over_the_film's_valence_edge_eV": 4.91, "share_on_the_guest": 0.57}, "film's_strain_energy_eV": 12.19, "atoms_within_3.6_Å_of_the_guest_xyz": "O -0.67 1.11 1.37; O 1.36 0.84 -1.02; B -1.46 0.28 -1.54; B -0.91 -2.09 -0.15; O -2.14 -1.88 0.47; O -1.77 1.59 -1.80; O -2.02 -0.74 -2.28; O 2.70 0.06 1.75; Si 1.63 1.92 -2.20; O 2.39 -2.29 0.54; Si -1.02 2.36 2.35; O -0.69 -3.40 -0.54"}, "highest_top": {"distance_from_the_lowest_site_Å": 2.6, "film's_bonds_changed_since_then": {"broken": {"B–O": 1}, "made": {"Si–B": 1, "B–O": 2}}, "neighbours_Å": "O 2.18, B 2.20, O 2.21, Si 2.34, O 2.59", "guest's_Bader_charge_e": 0.77, "cell's_moment_μB": 2.0, "guest's_Hirshfeld_moment_μB": 1.76, "highest_filled_level": {"over_the_film's_valence_edge_eV": 2.79, "share_on_the_guest": 0.55}, "lowest_empty_level": {"over_the_film's_valence_edge_eV": 4.7, "share_on_the_guest": 0.64}, "film's_strain_energy_eV": 8.7, "atoms_within_3.6_Å_of_the_guest_xyz": "O -1.98 0.03 0.90; B 0.15 -2.13 -0.54; O 0.22 0.51 -2.14; Si -1.35 -1.62 1.01; O -0.26 -1.23 2.26; O -0.62 -2.94 0.27; O 0.70 -2.68 -1.65; Si -0.99 0.54 -3.24; O 1.37 3.13 0.42; O -2.28 -0.29 -2.66; O 0.30 1.06 3.38; Si 0.58 -0.53 3.48"}, "hops": [{"top_eV": 2.85, "top_is": "the highest point of a pull or a band, as no saddle converged", "neighbours_at_the_top_Å": "O 1.93, B 2.22, B 2.22, O 2.29, O 2.86", "next_site_eV": 0.08, "neighbours_there_Å": "O 1.89, O 1.92, B 2.18, B 2.23", "guest_moves_Å": 1.5, "film's_largest_move_Å": 1.6}, {"top_eV": 1.62, "neighbours_at_the_top_Å": "O 1.94, B 2.12, B 2.17, O 2.20, O 2.20", "next_site_eV": 1.19, "neighbours_there_Å": "O 1.91, O 2.10, B 2.11, O 2.15, B 2.19", "guest_moves_Å": 1.4, "film's_largest_move_Å": 1.2}, {"top_eV": 3.26, "top_is": "the highest point of a pull or a band, as no saddle converged", "neighbours_at_the_top_Å": "O 2.18, B 2.20, O 2.21, Si 2.34, O 2.59", "next_site_eV": 1.26, "neighbours_there_Å": "O 1.90, O 1.92, B 2.23, Si 2.44, O 2.63", "guest_moves_Å": 2.6, "film's_largest_move_Å": 2.9, "lesser_sites_passed": 1}, {"top_eV": 2.28, "neighbours_at_the_top_Å": "O 2.16, B 2.21", "next_site_eV": 1.04, "neighbours_there_Å": "O 1.92, B 2.17, O 2.36, O 2.86", "guest_moves_Å": 2.5, "film's_largest_move_Å": 2.9, "lesser_sites_passed": 7}, {"top_eV": 1.97, "top_is": "the highest point of a pull or a band, as no saddle converged", "neighbours_at_the_top_Å": "O 2.68", "next_site_eV": 1.8, "neighbours_there_Å": "O 2.21, B 2.32, O 2.83", "guest_moves_Å": 4.9, "film's_largest_move_Å": 1.1, "lesser_sites_passed": 1}, {"top_eV": 2.29, "top_is": "the highest point of a pull or a band, as no saddle converged", "neighbours_at_the_top_Å": "O 2.21, B 2.38", "next_site_eV": 1.93, "neighbours_there_Å": "O 2.09, B 2.21", "guest_moves_Å": 1.6, "film's_largest_move_Å": 0.6, "lesser_sites_passed": 1}], "film's_bonds_changed_at_the_end": {"broken": {"B–O": 1}, "made": {"B–O": 3}}, "lasting_change_in_the_film_eV": -4.8}}, "cell 2": {"search": "7 paths that a learned potential proposed, 424 pulls (152 of them drawing together atoms of the film that had lost a bond) and 16 bands met 266 sites and 35 converged saddles, in 32,332 force calls, of which the last 7,855 gained little or nothing.", "barrier_eV": {"r²SCAN": 4.18, "r²SCAN+rVV10": 4.11, "PBEsol": 4.14, "HSE06": 4.3, "DD-PBE0": 4.35}, "r²SCAN": {"lowest_site": {"film's_bonds_changed": {"broken": {"Si–O": 4}, "made": {"Si–O": 2}}, "neighbours_Å": "O 1.82, O 1.87, Si 2.45, Si 2.48, O 2.73", "guest's_Bader_charge_e": 1.24, "cell's_moment_μB": 0.0, "highest_filled_level": {"over_the_film's_valence_edge_eV": 2.68, "share_on_the_guest": 0.7}, "lowest_empty_level": {"over_the_film's_valence_edge_eV": 4.48, "share_on_the_guest": 0.62}, "film's_strain_energy_eV": 11.4, "atoms_within_3.6_Å_of_the_guest_xyz": "O 0.25 1.80 0.13; O -1.32 -1.23 -0.50; Si 0.69 -0.79 2.22; Si 2.25 -0.87 -0.58; O -1.90 0.79 -1.79; Si -2.29 -0.79 -1.78; O 0.05 -2.32 2.22; O 1.97 -2.43 -1.00; Si -0.39 3.19 0.76; O -0.07 0.00 3.46; O 3.00 -0.01 -1.77"}, "highest_top": {"distance_from_the_lowest_site_Å": 6.6, "film's_bonds_changed_since_then": {"broken": {"Si–O": 3}, "made": {"Si–O": 4}}, "neighbours_Å": "O 1.78, O 2.21, Si 2.40", "guest's_Bader_charge_e": 0.71, "cell's_moment_μB": 0.0, "guest's_Hirshfeld_moment_μB": 0.06, "highest_filled_level": {"over_the_film's_valence_edge_eV": 3.26, "share_on_the_guest": 0.72}, "lowest_empty_level": {"over_the_film's_valence_edge_eV": 4.78, "share_on_the_guest": 0.63}, "film's_strain_energy_eV": 7.44, "atoms_within_3.6_Å_of_the_guest_xyz": "O 0.75 0.85 -1.38; O -0.89 -0.86 1.83; Si 0.88 1.83 1.28; Si -0.49 1.83 -2.07; Si -0.99 0.55 2.82; O 0.39 1.36 2.82; O 2.50 1.93 1.21; O -2.07 2.15 -1.89; O -2.31 1.33 2.35"}, "hops": [{"top_eV": 3.12, "neighbours_at_the_top_Å": "O 1.79, O 2.03, Si 2.41", "next_site_eV": 2.05, "neighbours_there_Å": "O 1.83, O 1.85, Si 2.55, Si 2.57", "guest_moves_Å": 1.0, "film's_largest_move_Å": 2.2, "lesser_sites_passed": 2}, {"top_eV": 3.85, "top_is": "the highest point of a pull or a band, as no saddle converged", "neighbours_at_the_top_Å": "O 1.85, O 2.08, Si 2.27, O 2.67", "next_site_eV": 2.0, "neighbours_there_Å": "O 1.67, Si 2.44, Si 2.48, O 2.51, O 2.53", "guest_moves_Å": 3.6, "film's_largest_move_Å": 2.0, "lesser_sites_passed": 8}, {"top_eV": 4.18, "neighbours_at_the_top_Å": "O 1.78, O 2.21, Si 2.40", "next_site_eV": 2.07, "neighbours_there_Å": "O 1.68, O 2.27, O 2.28, Si 2.44, Si 2.45", "guest_moves_Å": 2.7, "film's_largest_move_Å": 2.4, "lesser_sites_passed": 2}, {"top_eV": 3.21, "top_is": "the highest point of a pull or a band, as no saddle converged", "neighbours_at_the_top_Å": "B 2.08, O 2.16, O 2.17, O 2.27, Si 2.50", "next_site_eV": 2.0, "neighbours_there_Å": "O 1.87, O 1.88, B 2.13, Si 2.52", "guest_moves_Å": 3.6, "film's_largest_move_Å": 2.5, "lesser_sites_passed": 3}, {"top_eV": 3.06, "neighbours_at_the_top_Å": "O 1.92, B 2.11, O 2.19, O 2.25, Si 2.45", "next_site_eV": 1.83, "neighbours_there_Å": "O 1.82, O 1.85, B 2.15, Si 2.52", "guest_moves_Å": 1.5, "film's_largest_move_Å": 2.1, "lesser_sites_passed": 1}, {"top_eV": 3.72, "top_is": "the highest point of a pull or a band, as no saddle converged", "neighbours_at_the_top_Å": "O 1.80, O 2.19, Si 2.30, B 2.96", "next_site_eV": 3.53, "neighbours_there_Å": "O 1.82, O 2.13, Si 2.30", "guest_moves_Å": 1.1, "film's_largest_move_Å": 1.8}], "film's_bonds_changed_at_the_end": {"broken": {"Si–O": 3}, "made": {"Si–O": 4}}, "lasting_change_in_the_film_eV": -4.25}}}, "doubts": ["Some of these results are doubtful; see the notes after them."], "notes_on_the_results": {"doubts": ["The highest top in cell 1 is the highest point of a pull or a band, as no saddle converged, so it's rough."]}, "run_times": ["further relaxations at one charge, in r²SCAN at the searches' cutoff, in our DFT code, 2 runs (111 atoms): 174 to 283 s each on one H100.", "a stretch of the search for hops, in r²SCAN at the searches' cutoff, in our DFT code, 4 runs (111 atoms): 327 to 4,216 s each on one H100.", "searches for saddles and their ends with a learned potential, and not DFT, 4 runs (111 atoms): 690 to 1,060 s each on one shared H100.", "saddles from proposed paths, in r²SCAN at the searches' cutoff, in our DFT code, 2 runs (111 atoms): 300 to 864 s each on one H100.", "single points in r²SCAN, with the search for lower states, in our DFT code, 8 runs (110 to 111 atoms): 60 to 2,392 s each on 8 vCPUs (AMD EPYC 9755).", "single points in r²SCAN, then r²SCAN+rVV10, then PBEsol, with the search for lower states, in our DFT code, 4 runs (111 atoms): 194 to 1,241 s each on 8 vCPUs (AMD EPYC 9755).", "single points in HSE06, then DD-PBE0, with the search for lower states, in our DFT code, 4 runs (111 atoms): 33 to 65 s each on one H100.", "relaxations of the film with the guest taken out, in r²SCAN at the searches' cutoff, in our DFT code, 2 runs (110 atoms): 535 to 609 s each on 4 vCPUs (AMD EPYC 9755)."]}